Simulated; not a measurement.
{"formula": "LiAl", "space_group": "Fd-3m", "property": "orbital make-up of the electronic states", "method": {"name": "r²SCAN, with Löwdin's projections of the states", "program": "our DFT code", "known_error": "In our tests on 61 crystals, our DFT code and VASP agreed within 0.05 eV on a centre and 1 point on a share nine times in ten, but another choice of orbitals often changes a share by 10 to 60% of itself, and typically moves a centre by 0.1 eV, or by 0.3 for an early metal's d and 0.7 for a metal's p."}, "notes": ["Our DFT code projects the states on free atoms' orbitals, made orthogonal by Löwdin's method, and our own script averages over energy, so counts and shares are approximate.", "A shell's centre is the mean energy of the middle 80% of its filled states, over all its element's atoms, and its marks are the means around their 10% and 90% points. Its count includes its share of the bonds, so a formally empty shell has one too.", "Energies are from the Fermi level, and states are counted down to −17 eV. A shell may have gaps between its marks, so its centre is a mean and needn't be a level. Weight in a distant band can pull a mark far out, and the centre too.", "Densities of states are of both spins, and are converged to about 5%, except beside narrow peaks and in dips. Those at the Fermi level are averaged over about 0.1 eV, so beside a steep edge they take in its tail."], "caution": "Some of these results are doubtful; see the notes after them.", "structure": {"origin_choice": 2, "cell": {"a": 6.343}, "sites": [["Li", "8a", 0.125, 0.125, 0.125], ["Al", "8b", 0.375, 0.375, 0.375]], "relaxed_in": "r²SCAN", "starting_structure": "a calculated one from the Materials Project"}, "values": {"filled_shells": {"Al 3p": {"electrons_per_atom": 2.7, "centre_eV": -3.3, "lower_mark_eV": -6.6, "upper_mark_eV": -1.2}}, "states_at_the_fermi_level_per_eV_per_atom": 0.16, "mean_states_per_eV_per_atom_in_ranges_from_the_fermi_level": {"−1.5 to 0 eV": 0.14, "−0.3 to 0 eV": 0.075, "0 to 0.3 eV": 0.23, "0 to 1.5 eV": 0.43}, "shares_at_the_fermi_level_percent": {"Al 3p": 42, "the rest": 58}, "states_at_the_fermi_level_per_eV_per_atom_of_its_element": {"Al 3p": 0.13}}, "ground_state": {"method": "r²SCAN", "program": "our DFT code", "energy_above_hull_meV_per_atom": 0, "magnetic_order": "none"}, "notes_on_the_results": {"notes": ["Within 1.5 eV of the Fermi level the density of states, per eV and atom and averaged over about 0.1 eV, is highest (0.59) at +0.70 eV. Within 1.5 eV of the Fermi level it is lowest (0.063) at −0.20 eV.", "The rest of the states lies in shells that aren't named, such as most elements' outer s, or in no orbital, as between the atoms. At the Fermi level it is so large that the named shells are a poor description. Most metals' empty p shells aren't projected on, so their neighbours' counts and shares take in part of that weight."]}, "run_times": {"this_property": ["Our DFT code, r²SCAN single point with density of states (4 atoms, 10×10×10 k-mesh, 18×18×18 k-mesh for the density of states): 3 s on 4 vCPUs (AMD EPYC)."]}}